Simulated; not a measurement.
{"formula": "Sr2MgRh4As3", "space_group": "P-4m2", "property": "relaxed structure and formation energy", "method": {"name": "r²SCAN", "program": "dft", "known_error": "On compounds other than oxides and halides in our tests, it missed measured formation enthalpies by 0.06 eV per atom and volumes by 1.6% on average. Its competing phases and elements may have used any of our builds. Put on one zero, their energies agreed within 0.13 meV per atom in nine of ten, but about one magnetic run in fifty ended in another state."}, "notes": ["A learned potential took the relaxation's first steps, and DFT finished it. No distortion of lower symmetry was looked for, except any that an order of spins or orbitals brings, so the crystal may be unstable against one.", "The hull is built from a list of measured and predicted phases of these elements, in the same method. Most of those were relaxed by a learned potential and then loosely by DFT, which in a few left the potential's cell as it was.", "In our tests the cohesive energies of 22 transition metals missed by 0.4 eV per atom on average, and a compound carries its elements' errors in proportion.", "The states at the Fermi level are averaged over about 0.1 eV.", "A label such as Rh1 counts that element's sites, in the structure's order.", "Our list of phases has no other structure of this formula, so none was compared."], "values": {"formation_energy_eV_per_atom": -0.816, "energy_above_hull_meV_per_atom": 41, "cohesive_energy_eV_per_atom": 4.38, "band_gap_eV": 0.0, "states_at_fermi_level_per_eV_per_atom": 0.59, "unenhanced_sommerfeld_coefficient_mJ_per_K2_per_mol_of_atoms": 1.38, "density_g_per_cm3": 7.41, "volume_Å3_per_atom": 18.72, "magnetic_order": "none", "dimensions_of_bonding": 3, "is_polar": false, "nearest_neighbours_Å": {"Rh–As": 2.43, "Mg–Rh": 2.57, "Sr–Rh": 3.2}, "neighbours": {"Sr": "8 Rh (4 at 3.20 and 4 at 3.37 Å), 6 As (4 at 3.23 and 2 at 3.39 Å) and 2 Mg at 3.39 Å [SrAs₆ trigonal prism; 1 more As at 4.01 Å]", "Mg": "4 Rh at 2.57 Å, 4 As at 2.97 Å and 4 Sr at 3.39 Å", "Rh1 and Rh2": "4 As at 2.51 Å, 4 Rh at 2.97 Å and 4 Sr at 3.37 Å [RhAs₄ tetrahedron, angles 107 to 114°]", "Rh3": "3 As (1 at 2.43 and 2 at 2.57 Å), 2 Mg at 2.57 Å and 4 Sr at 3.20 Å", "As1": "4 Rh at 2.57 Å, 4 Mg at 2.97 Å and 4 Sr at 3.39 Å [distorted AsRh₄Mg₄Sr₄ cuboctahedron]", "As2": "5 Rh (1 at 2.43 and 4 at 2.51 Å) and 4 Sr at 3.23 Å"}, "lowest_mixture_of_other_formulas": [{"formula": "SrRhAs", "space_group": "P2_13", "share_of_atoms": 0.457, "formation_energy_eV_per_atom": -0.998, "structure_is_from": "OQMD"}, {"formula": "Sr6Rh30As19", "space_group": "P3", "share_of_atoms": 0.3, "formation_energy_eV_per_atom": -0.72, "structure_is_from": "the Materials Project"}, {"formula": "Mg5Rh6As", "space_group": "Immm", "share_of_atoms": 0.168, "formation_energy_eV_per_atom": -0.583, "structure_is_from": "Alexandria"}, {"formula": "SrMg2As2", "space_group": "P-3m1", "share_of_atoms": 0.075, "formation_energy_eV_per_atom": -1.161, "structure_is_from": "the Materials Project"}], "energy_above_that_mixture_meV_per_atom": 41}, "structure": {"cell": {"a": 4.206, "c": 10.582}, "sites": [["Sr", "2g", 0, 0.5, 0.2512], ["Mg", "1a", 0, 0, 0], ["Rh", "1c", 0.5, 0.5, 0.5], ["Rh", "1d", 0, 0, 0.5], ["Rh", "2g", 0, 0.5, 0.8601], ["As", "1b", 0.5, 0.5, 0], ["As", "2g", 0, 0.5, 0.6302]], "relaxed_in": "r²SCAN", "before_relaxation": {"source": "a calculated one from the Alexandria database", "space_group": "P-4m2", "cell": {"a": 4.235, "c": 10.693}, "sites": [["Sr", "2g", 0, 0.5, 0.2511], ["Mg", "1a", 0, 0, 0], ["Rh", "1c", 0.5, 0.5, 0.5], ["Rh", "1d", 0, 0, 0.5], ["Rh", "2g", 0, 0.5, 0.8607], ["As", "1b", 0.5, 0.5, 0], ["As", "2g", 0, 0.5, 0.6304]]}}, "notes_on_the_results": {"notes": ["Through its 6 As, Sr shares faces with 2 Sr, edges with 2 Sr, 2 Mg and 9 Rh, and corners with 8 Sr (Sr–As–Sr 128 to 134°), 4 Mg and 10 Rh. Through its 4 As, Mg shares edges with 4 Sr, 4 Mg and 4 Rh, and corners with 8 Sr, 4 Mg (Mg–As–Mg 180°) and 8 Rh. Through their 4 As, Rh1 and Rh2 each share edges with 4 Sr and 4 Rh, and corners with 8 Sr and 8 Rh (Rh–As–Rh 114 to 123°). Through its 3 As, Rh3 shares edges with 5 Sr and 2 Mg, and corners with 2 Sr, 4 Mg and 10 Rh (Rh–As–Rh 109 to 123°).", "The formation energy is relative to fcc Sr (ferromagnetic in r²SCAN, unlike the real metal; the moments lower that metal by about 8 meV per Sr atom), hcp Mg, fcc Rh and black As (not its usual form).", "No lower state came from starting with parallel or opposed spins."]}, "run_times": {"relaxation_and_ground_state": ["The learned potential PET-MAD, first guess at the structure, which DFT may not use (10 atoms): 12 s on 4 vCPUs (AMD EPYC).", "r²SCAN single point, 9 runs (10 atoms): from 9 s (216 k-points, light settings) to 30 s (196 k-points, spin-polarised, light settings) on 4 vCPUs (AMD EPYC), summing to 2.9 min.", "r²SCAN single point, 3 runs (20 atoms, spin-polarised, light settings): from 24 s (98 k-points) to 32 s (128 k-points) on 16 vCPUs (AMD EPYC), summing to 83 s.", "r²SCAN relaxation (10 atoms, 196 k-points, 5 steps): 26 s on 4 vCPUs (AMD EPYC).", "r²SCAN relaxation (10 atoms, 486 k-points, 5 steps): 18 s on 16 vCPUs (AMD EPYC).", "r²SCAN single point with band energies (10 atoms, 256 k-points, bands at 126 k-points): 16 s on 16 vCPUs (AMD EPYC).", "Together these used 45 vCPU-minutes."]}}